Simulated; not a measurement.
{"formula": "Lu2Ge2O7", "space_group": "P-1", "property": "point defect", "of": {"defect": "interstitial O"}, "method": {"name": "HSE06 supercell at one k-point, with the atoms held where r²SCAN left them after a search in PBEsol, and corrected for its size", "program": "VASP 6.6.1, with our DFT code for the band gap and the permittivities, and pydefect 0.10.1 for the correction", "known_error": "This sort of defect wasn't checked systematically, but donors' levels deeper than 0.1 eV were 0.3 eV from measured ones on average, and anion vacancies' 0.5 eV; it binds localised holes less deeply than our study in r²SCAN, by up to 2 eV in the widest gaps."}, "notes": ["Charges from 0 to −2 were calculated, in a supercell of 88 atoms whose images lie 9.9 Å apart. There, at one mean-value k-point, away from Γ, VASP relaxed nine defect structures with PBEsol, and then, with r²SCAN, the best at each charge that the defect held. A relaxation stops, often at its first step in the second functional, once it is predicted to gain under 4 meV more in the first or 8 meV in the second, and that gain is counted. One that runs out of steps may have up to 50 meV left. The size correction (after Kumagai and Oba) uses a static permittivity of 11.0 to 14.9 by axis.", "Only its likeliest places were calculated, so a lower one may have been missed. Only the nearest neighbours are listed, so longer bonds may be left out.", "The remaining notes are on the crystal's structure and ground state.", "The gap in r²SCAN is typically 20 to 30% too narrow, by our tests."], "caution": "Some of these results are doubtful; see the notes after them.", "values": {"host_band_gap_eV": 5.3, "stable_charges": [0, -2], "further_charges_may_be_stable": true, "transition_levels": [{"charges": "0/-2", "above_valence_band_eV": 1.9, "below_conduction_band_eV": 3.4}]}, "structure": {"cell": {"a": 6.583, "b": 6.795, "c": 6.824, "alpha": 83.87, "beta": 63.16, "gamma": 82.19}, "sites": [["Lu", "2i", 0.2313, 0.4462, 0.2434], ["Lu", "2i", 0.2447, 0.8444, 0.8366], ["Ge", "2i", 0.2302, 0.9387, 0.3514], ["Ge", "2i", 0.298, 0.3336, 0.7299], ["O", "2i", 0.0385, 0.9008, 0.6403], ["O", "2i", 0.1369, 0.1613, 0.9271], ["O", "2i", 0.1435, 0.4632, 0.5959], ["O", "2i", 0.2555, 0.7657, 0.1692], ["O", "2i", 0.3516, 0.5114, 0.87], ["O", "2i", 0.3921, 0.1442, 0.2453], ["O", "2i", 0.4481, 0.7937, 0.4518]], "relaxed_in": "r²SCAN", "starting_structure": "a calculated one from the Open Quantum Materials Database"}, "ground_state": {"method": "r²SCAN", "program": "our DFT code", "energy_above_hull_meV_per_atom": 46, "magnetic_order": "none"}, "notes_on_the_results": {"notes": ["VASP then ran HSE06 on four of the defect's structures and on the perfect cell, with the atoms held. Those are the states that were stable in r²SCAN or might become so, and the hybrid hasn't tested any other charge. The valence-band top is the perfect cell's highest level, moved by r²SCAN's step from its k-point to the true top, and the gap of 5.3 eV is HSE06's by our DFT code.", "As the Fermi level rises through the gap, the defect's charge goes from 0 to −2. (0/−2) lies 1.90 eV above the valence-band top and 3.40 eV below the conduction-band bottom. It takes more than one electron at once (negative U), and there the charge −1 lies 0.32 eV higher. No positive state was found to be stable in the gap.", "Counting from the valence-band top, the study from r²SCAN's energies, in the same gap, has (0/−1) unsettled at 1.70 eV; (−1/−2) at 1.90 eV. That study's energy at a charge of −1 isn't plain r²SCAN's, whose self-interaction tends to spread a carrier. The trapped hole's energy is taken from its orbital, as calculated in the same structure without that carrier.", "At a charge of −2, it has 2 Ge at 2.11 to 2.28 Å, 4 Lu at 2.33 to 2.77 Å and 4 O at 2.42 to 2.56 Å. At a charge of 0, it has 1 Ge at 1.85 Å and 3 Lu at 2.24 to 2.67 Å, and one O atom has moved 1.2 Å away from it.", "At a charge of 0, HSE06 leaves a force of 1.1 eV/Å, net of any in the perfect cell, on an atom, so that state might gain up to some tenths of an eV by relaxing. With self-interaction taken out, the study in r²SCAN traps a hole 1.90 eV from the valence-band top, at a charge of −1. Methods can differ by half an eV or more on such a carrier, even on one structure.", "No run was made at a positive charge, since the search stops where PBEsol shows no level of the defect's own for more holes, so such a state isn't ruled out.", "HSE06 often makes so wide a gap too narrow, by a few tenths of an eV or, in the widest, by over 2 eV, so levels may lie further from one edge or both than is given, and one just inside the true gap may be missed.", "The remaining notes are on the crystal's structure and ground state.", "The crystal's relaxation began in space group P1 with 22 atoms in the primitive cell, and ended within 0.03 Å of the higher symmetry of space group P-1.", "The crystal lies 46 meV per atom above another structure of this formula, one built by analogy with a form of Ho₂Ge₂O₇, in space group Fd-3m.", "Another structure of this formula, a measured one (COD 1563634) in space group P4_12_12, lies 28 meV per atom below the crystal."]}, "run_times": {"this_property": ["Our DFT code, r²SCAN single point (22 atoms, 36 k-points): 20 s on 4 vCPUs (AMD EPYC).", "Our DFT code, r²SCAN single point (22 atoms, 180 k-points): 25 s on 16 vCPUs (AMD EPYC).", "Our DFT code, HSE06 single point with band energies (22 atoms, 3×3×3 k-mesh, bands at 1 k-point): 1.9 min on 16 vCPUs (AMD EPYC).", "Our DFT code, r²SCAN single point with band energies (22 atoms, 80 k-points, bands at 4 k-points): 16 s on 16 vCPUs (AMD EPYC).", "Our DFT code, r²SCAN DFPT Γ-point phonons, permittivity and Born charges with their ground state (22 atoms, 36 k-points, further k-points of its own for the field's response): 54 s on 16 vCPUs (AMD EPYC).", "pydefect, finite-size charge corrections, 18 runs: 2 to 4 s each on 4 vCPUs, summing to 44 s.", "Its runs, timed or not, include those on the perfect crystal, and the semilocal search for the defect's structures."]}}